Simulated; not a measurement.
{"film": "amorphous In–Ga oxide (In:Ga = 1:1)", "defect": "an oxygen vacancy", "method": "Plane-wave PAW DFT in VASP 6.6.1, with the potentials In_d, Ga_d_GW, Zn, O and H, at 450 eV, in a periodic amorphous cell of about 72 metal atoms, made self-consistent at the one k-point (¼, ¼, ¼). Each run begins with a rough one in PBEsol, which in a charged cell gives a BRMIX warning, as it starts from neutral atoms. Every run is a single point at a structure that r²SCAN relaxed in our DFT code, in a cell that a learned potential had quenched. A defect's structure is a minimum from a search about one site. It needn't be the lowest there, nor its charge the stable one. The cell has one defect for about 100 O, and a uniform background cancels any charge. Its O are matched to the perfect film's by the least movement, which also names any vacant site, and a distance from the defect is from the nearest of that site and its H. r²SCAN and LAK are meta-GGAs, and HSE06 is a screened hybrid. A shift is a core electron's binding energy, as XPS sees it, less its element's mean in the perfect cell. An initial-state shift has no hole, and is that of the depth of r²SCAN's 1s level, for the metals too. A shift with the hole comes from the cost in total energy of taking an electron from one atom's O 1s, In 3d, Ga 2p or Zn 2p shell and out of the cell, while the valence electrons relax, without spin, and the atoms and the other core electrons are held. That cost less the 1s level's depth is set against its mean over eight O, or two atoms of that metal, drawn at random from the perfect cell, and the difference is added to the initial-state shift. A defect's cell is aligned with the perfect one on the levels of the half of the atoms that lie furthest from the defect. The atoms described are any hydroxyl's O, the nearest metal to any H on metal and, where electrons are trapped, the nearby metal or pair of metals whose spheres gain most s electrons in r²SCAN. Beside an H, those must also match the metals that hold the electrons in our DFT code. If that leaves no O or no metal, the most changed one is added, which is that within 4 Å whose 1s level the defect moves most, up or down. In, Ga and Zn count as bonded to O within 2.65, 2.35 and 2.5 Å, and to H within 2.45, 2.2 and 2.25, and H to O within 1.3.", "film's_making": "The film is modelled by 8 cubic, periodic and stoichiometric cells of 180 atoms, with no surface and no hydrogen of their own. A learned potential cooled each from a melt, at 10 K/ps from 1,900 to 700 K, at no pressure. r²SCAN relaxed the cells to zero pressure, though a cube keeps a shear stress of about 1 GPa, and aged them: it put a vacancy (neutral, and +2) or a proton at each O, or a hydride beside each metal atom, relaxed, undid that and relaxed again, and kept any form that was over 0.04 eV lower with no O–O or metal–metal bond. A wider search can still find lower ones. A sputtered or ALD film isn't made so, and its structure may differ.", "known_errors": "An initial-state shift can have the wrong sign beside a defect: in our first 450 or so defects, r²SCAN's hole added 0.4 to 1.0 eV at a hydroxyl, and took 0.3 to 1.0 eV from a metal with trapped electrons, 0.2 ± 0.1 from a hydride's metal and 0.1 ± 0.2 from an O beside a vacancy. Beside a charged defect that was alone, with no free carriers, the shifts would be roughly 0.2 eV higher for each positive charge and lower for each negative one, which can be 100% of them, and that isn't added. The few drawn atoms leave the zero of the shifts with a hole unsure by about 0.04 eV, or 8% of a shift of 0.5 eV. In five defects' cells, a cutoff of 600 eV or four k-points moved r²SCAN's shifts by at most 0.01 eV, or 2% of their mean size. Between gases, such shifts were within about 5% of those of PySCF with all electrons, though each metal had only two or three gases. No larger cell was tried, and no second code has repeated a film.", "lab_check": "Against hydroxyls' measured O 1s shifts in eight crystalline hydroxides and oxyhydroxides, r²SCAN's were 14% (0.16 eV) off on average, mostly too small, which passes our bar of 25%. LAK's and HSE06's were 12% off. In amorphous InGaZnO₄, ZnGa₂O₄ and ZnAl₂O₄, seven separations of O 1s from a metal's line, less the same in that metal's own oxide, were 92% (0.23 eV) off in r²SCAN, which misses that bar, though the sources themselves scatter by 0.1 to 0.3 eV. The shifts of metal–metal bonds in GaSe and InSe had the right sign and were 33% too small, but are too few for a test. No shift at a vacancy or a hydride was checked.", "series": "XPS shifts: oxygen vacancies in amorphous In–Ga oxide (In:Ga = 1:1)", "cell": {"name": "cell 2, site 170", "atoms_with_no_defect": "In36 Ga36 O108", "side_Å": 13.21, "film's_density_g/cm³": 6.02}, "charge": "0", "metals_about_the_vacant_site_in_the_perfect_film": "In2Ga", "atoms_within_4_Å_of_the_defect_or_described_below,_by_their_numbers_in_this_cell,_xyz_in_Å": "the vacant site: 0.00 0.00 0.00; Ga 70: 0.05 -0.78 1.30; In 11: 1.60 0.38 -0.46; O 89: 0.55 1.71 -1.78; O 149: -1.25 0.14 2.22; O 134: -2.69 -0.37 -0.05; In 30: -2.13 1.44 0.88; O 146: -0.88 -2.44 1.12; O 140: -0.66 2.82 0.60; O 78: -0.59 -0.90 -2.93; Ga 66: -0.68 0.93 -2.93; O 107: 1.27 -0.84 2.78; Ga 45: 0.95 -1.86 -2.47; O 106: 2.40 -0.81 -2.13; O 116: 2.64 -1.97 0.50; Ga 36: -2.71 -1.99 0.79; O 81: 0.64 -3.26 -1.36; O 117: -2.40 1.45 -2.26; O 173: 3.29 1.53 0.05; In 5: -0.04 3.65 -1.22", "atoms": [{"line": "O 1s of atom 107", "is": "the most changed O within 4 Å", "neighbours_(and_how_many_O_each_metal_has)": "Ga at 1.87 Å (4 O), Ga at 1.88 Å (4 O), Ga at 1.91 Å (3 O)", "from_the_defect_Å": 3.16, "in_the_perfect_film": "Ga at 1.85 Å (4 O), Ga at 1.91 Å (4 O), Ga at 1.91 Å (4 O)", "moved_from_there_Å": 0.16, "initial-state_shift_in_r²SCAN_eV": 0.45, "of_which_the_change_from_the_perfect_film_eV": -0.39, "shift_with_the_hole_eV": {"r²SCAN": 0.61, "LAK": 0.59, "HSE06": 0.6}}, {"line": "In 3d of atom 11", "is": "a metal with a share of the trapped electrons", "neighbours": "O at 2.11, 2.15 and 2.20 Å; nearest metal Ga at 2.62 Å", "from_the_defect_Å": 1.71, "in_the_perfect_film": "O at 2.05, 2.06, 2.13, 2.17 and 2.20 Å; nearest metal Ga at 3.07 Å", "moved_from_there_Å": 0.34, "s_electrons_gained_in_r²SCAN": 0.14, "initial-state_shift_in_r²SCAN_eV": 0.44, "of_which_the_change_from_the_perfect_film_eV": 0.59, "shift_with_the_hole_eV": {"r²SCAN": -0.01, "LAK": -0.01, "HSE06": -0.05}}, {"line": "Ga 2p of atom 70", "is": "a metal with a share of the trapped electrons", "neighbours": "O at 1.84, 1.91 and 1.92 Å; nearest metal In at 2.62 Å", "from_the_defect_Å": 1.52, "in_the_perfect_film": "O at 1.81, 1.85, 1.85 and 1.86 Å; nearest metal Ga at 2.85 Å", "moved_from_there_Å": 0.45, "s_electrons_gained_in_r²SCAN": 0.07, "initial-state_shift_in_r²SCAN_eV": 0.24, "of_which_the_change_from_the_perfect_film_eV": 0.21, "shift_with_the_hole_eV": {"r²SCAN": -0.22, "LAK": -0.28, "HSE06": -0.24}}], "other_atoms_within_4_Å": {"columns": "the atom (and its neighbours), its distance from the defect in Å, its initial-state shift in r²SCAN, and the change in that from the perfect film, in eV", "rows": ["O 89 (In2Ga) 2.53 -0.03 0.14", "O 149 (In2Ga, was In2Ga2) 2.55 -0.45 -0.27", "O 134 (In2Ga) 2.72 0.05 0.34", "In 30 (5 O, was 6 O) 2.72 0.29 0.34", "O 146 (InGa2, was In2Ga2) 2.83 0.64 0.10", "O 140 (In2Ga) 2.95 -0.06 0.17", "O 78 (InGa2) 3.12 0.29 0.23", "Ga 66 (4 O) 3.14 -0.23 0.05", "Ga 45 (4 O) 3.23 0.06 0.16", "O 106 (In3Ga, was In2Ga) 3.31 0.27 0.26", "O 116 (In2Ga) 3.33 -0.40 -0.10", "Ga 36 (4 O, was 5 O) 3.46 0.56 0.11", "O 81 (In2Ga) 3.59 -0.04 -0.01", "O 117 (InGa2) 3.60 0.43 -0.06", "O 173 (In2Ga) 3.63 0.27 0.01", "In 5 (5 O) 3.85 0.17 0.08"]}, "initial-state_shifts_in_r²SCAN_of_the_cell's_107_O": {"mean_change_from_the_perfect_film_of_the_12_within_4_Å_eV": 0.04, "greatest_eV": {"here": 0.86, "at_the_same_sites_in_the_perfect_film": 1.05}, "number_over_+0.8_eV": {"here": 2, "at_the_same_sites_in_the_perfect_film": 2}}, "mean_seconds_for_one_hole_on_16_vCPUs,_with_the_last_two_starting_from_r²SCAN's_orbitals": {"the start in PBEsol": 308, "r²SCAN": 395, "LAK": 531, "HSE06": 2734}, "run_times": ["r²SCAN ground state, with core levels and field gradients, in VASP, 2 runs (179 to 180 atoms): 407 to 685 s each on 16 vCPUs (AMD EPYC).", "single points with a core hole in r²SCAN, then LAK, then HSE06, in VASP, 3 runs (179 atoms): 3,297 to 5,253 s each on 16 vCPUs (AMD EPYC, Intel Xeon).", "LAK ground state, with core levels and field gradients, in VASP (179 atoms): 742 s on 16 vCPUs (Intel Xeon).", "HSE06 ground state, with core levels and field gradients, in VASP (179 atoms): 2,814 s on 16 vCPUs (Intel Xeon)."]}